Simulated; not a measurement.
{"series": "P on the In site of InP in a stack of HfO₂ on In-terminated InP(001), by its depth at interface 1, the upper cation-terminated (001) face of InP under HfO₂", "what_changes": "its depth, and with it the local bonds and strain, and the potential of any built-in field, which in a glass is an accident of this small cell", "about": "These values are gathered from the members' own records, and the series may have further members that aren't given here. A pair of members is compared in the methods that have both. The methods disagree on it if two put it in opposite orders, each by more than any stated margin, and it's otherwise too close to tell if one is within that margin. Signs are counted likewise. A percentage is null where the mean size is within the margin. Agreement between methods doesn't show that they're right.", "quantities": [{"quantity": "the level +2/+1, in eV over the valence edge of InP", "methods_and_checks": ["Plane-wave PAW DFT, with waves that fade out about a cutoff of 510 eV and end at 561, the one k-point (¼, ¼, ¼) and 0.01 eV of Gaussian smearing. The meta-GGA r²SCAN and the screened hybrid HSE06 each relaxed all the atoms, at a fixed lattice. Each cell is a periodic stack of 200 to 350 atoms or so, and a charge's images are corrected for in a model of layered dielectrics. Each charge has the lowest form that a search found near that site with the charge kept at the defect. Where a level lies outside the stack's gap, one of its charges is only metastable, and may lie several eV over a form that gives its carrier to the bands. A layer's band edges are calculated apart, in the same functional on a k-mesh, and lined up by the potential at its inner atoms. They are the bulk material's, and lack a thin layer's confinement, though a monolayer's are those of the lone sheet. A crystal's have r²SCAN's shift from spin–orbit coupling, which nothing else has, and a glass's lie in the tails of its bands. Against 10 measured levels of dangling bonds at Si and SiC under SiO₂, HSE06 was 0.58 eV off on average (28% of the gap). That failed our check, as it did no better between like cases than predicting no change. On Si its +1/0 levels were on average 0.31 eV too low (28%), and its 0/−1 levels 0.13 eV too high (12%). On SiC those of a C adatom over a second-layer C, which may not be the measured centre, were 2.01 eV too high (62%). Against 46 measured levels of main-group defects in bulk crystals, placed in the middle of such stacks' channels, HSE06 gave a value for 43, and was 0.13 eV off on average (7% of the gap). That missed our marks, but beat predicting no change between like cases. Against 24 measured levels of transition metals placed likewise, HSE06 was 0.18 eV off on average (13% of the gap). That passed our check. Against 9 measured levels in insulators, which are less surely assigned, HSE06 gave a value for 7, and was 0.54 eV off on average (8% of the insulator's calculated gap), mostly too low. That missed our marks, but beat predicting no change between like cases. Against 36 measured valence offsets at insulators, HSE06 was 0.73 eV off on average (36% of their size), mostly too low. That missed our marks, but beat predicting no change between like cases. HSE06's isotropic hyperfine couplings were a median of 22% from 9 measured ones. That missed our marks, but beat predicting no change between like cases."], "members": [{"member": "6.5 Å into the InP from interface 1, the upper cation-terminated (001) face of InP under HfO₂ (at In53, which was bonded to four P)", "HSE06": 0.89, "HISS": 1.07, "TASK": 0.88, "r²SCAN": 0.62}, {"member": "3.6 Å into the InP from interface 1, the upper cation-terminated (001) face of InP under HfO₂ (at In67, which was bonded to four P)", "note": "In HSE06 these two charges are never the lowest together. In HSE06 these atoms have left their sites in the clean stack, by up to 2.5 Å: in charge +2 and +1, P75. The energies and levels of such a charge include that rearrangement. In charge +1 the atoms ended in different forms in HSE06 and r²SCAN, so part of their difference is one of structure.", "HSE06": 1.21, "HISS": 1.38, "TASK": 1.26, "r²SCAN": 1.24}, {"member": "0.6 Å into the InP from interface 1, the upper cation-terminated (001) face of InP under HfO₂ (at In85, which was bonded to two O and two P)", "note": "In HSE06 these two charges are never the lowest together. In HSE06 these atoms have left their sites in the clean stack, by up to 2.0 Å: in charge +2 and +1, O90 and O173. The energies and levels of such a charge include that rearrangement. In HSE06's charge +2 and +1 the stack has rebonded well beyond the defect, and an atom over 5 Å away has moved by over 1 Å. Its energy and levels include that rearrangement. A cell of twice the area moves HSE06's energy of charge +2 by +0.17 eV and +1 by +0.23 eV, so the values aren't converged to better than that.", "HSE06": 1.44, "HISS": 1.73, "TASK": 1.41, "r²SCAN": 1.08}], "agreement": {"margin": 0.05, "HISS against HSE06": {"on_each_member's_sign": {"agree": 3, "disagree": 0}, "on_each_pair's_order": {"agree": 3, "disagree": 0}, "mean_difference": 0.213, "mean_absolute_difference_as_percent_of_the_mean_size": 18.1, "mean_absolute_difference_in_changes_between_members_as_percent_of_their_mean_size": 21.8}, "TASK against HSE06": {"on_each_member's_sign": {"agree": 3, "disagree": 0}, "on_each_pair's_order": {"agree": 3, "disagree": 0}, "mean_difference": 0.00333, "mean_absolute_difference_as_percent_of_the_mean_size": 2.5, "mean_absolute_difference_in_changes_between_members_as_percent_of_their_mean_size": 14.5}, "r²SCAN against HSE06": {"on_each_member's_sign": {"agree": 3, "disagree": 0}, "on_each_pair's_order": {"agree": 2, "disagree": 1}, "mean_difference": -0.2, "mean_absolute_difference_as_percent_of_the_mean_size": 18.6, "mean_absolute_difference_in_changes_between_members_as_percent_of_their_mean_size": 70.9}}}, {"quantity": "the level +1/0, in eV over the valence edge of InP", "methods_and_checks": ["Plane-wave PAW DFT, with waves that fade out about a cutoff of 510 eV and end at 561, the one k-point (¼, ¼, ¼) and 0.01 eV of Gaussian smearing. The meta-GGA r²SCAN and the screened hybrid HSE06 each relaxed all the atoms, at a fixed lattice. Each cell is a periodic stack of 200 to 350 atoms or so, and a charge's images are corrected for in a model of layered dielectrics. Each charge has the lowest form that a search found near that site with the charge kept at the defect. Where a level lies outside the stack's gap, one of its charges is only metastable, and may lie several eV over a form that gives its carrier to the bands. A layer's band edges are calculated apart, in the same functional on a k-mesh, and lined up by the potential at its inner atoms. They are the bulk material's, and lack a thin layer's confinement, though a monolayer's are those of the lone sheet. A crystal's have r²SCAN's shift from spin–orbit coupling, which nothing else has, and a glass's lie in the tails of its bands. Against 10 measured levels of dangling bonds at Si and SiC under SiO₂, HSE06 was 0.58 eV off on average (28% of the gap). That failed our check, as it did no better between like cases than predicting no change. On Si its +1/0 levels were on average 0.31 eV too low (28%), and its 0/−1 levels 0.13 eV too high (12%). On SiC those of a C adatom over a second-layer C, which may not be the measured centre, were 2.01 eV too high (62%). Against 46 measured levels of main-group defects in bulk crystals, placed in the middle of such stacks' channels, HSE06 gave a value for 43, and was 0.13 eV off on average (7% of the gap). That missed our marks, but beat predicting no change between like cases. Against 24 measured levels of transition metals placed likewise, HSE06 was 0.18 eV off on average (13% of the gap). That passed our check. Against 9 measured levels in insulators, which are less surely assigned, HSE06 gave a value for 7, and was 0.54 eV off on average (8% of the insulator's calculated gap), mostly too low. That missed our marks, but beat predicting no change between like cases. Against 36 measured valence offsets at insulators, HSE06 was 0.73 eV off on average (36% of their size), mostly too low. That missed our marks, but beat predicting no change between like cases. HSE06's isotropic hyperfine couplings were a median of 22% from 9 measured ones. That missed our marks, but beat predicting no change between like cases."], "members": [{"member": "6.5 Å into the InP from interface 1, the upper cation-terminated (001) face of InP under HfO₂ (at In53, which was bonded to four P)", "HSE06": 1.04, "HISS": 1.24, "TASK": 1.03, "r²SCAN": 0.82}, {"member": "3.6 Å into the InP from interface 1, the upper cation-terminated (001) face of InP under HfO₂ (at In67, which was bonded to four P)", "note": "In HSE06 these two charges are never the lowest together. In HSE06 these atoms have left their sites in the clean stack, by up to 2.5 Å: in charge +2 and +1, P75. The energies and levels of such a charge include that rearrangement. In charge +1 the atoms ended in different forms in HSE06 and r²SCAN, so part of their difference is one of structure.", "HSE06": 1.06, "HISS": 1.04, "TASK": 1.02, "r²SCAN": 0.61}, {"member": "0.6 Å into the InP from interface 1, the upper cation-terminated (001) face of InP under HfO₂ (at In85, which was bonded to two O and two P)", "note": "In HSE06 these two charges are never the lowest together. In HSE06 these atoms have left their sites in the clean stack, by up to 2.0 Å: in charge +2 and +1, O90 and O173. The energies and levels of such a charge include that rearrangement. In HSE06's charge +2 and +1 the stack has rebonded well beyond the defect, and an atom over 5 Å away has moved by over 1 Å. Its energy and levels include that rearrangement. A cell of twice the area moves HSE06's energy of charge +2 by +0.17 eV and +1 by +0.23 eV, so the values aren't converged to better than that.", "HSE06": 1.36, "HISS": 1.56, "TASK": 1.01, "r²SCAN": 0.89}], "agreement": {"margin": 0.05, "HISS against HSE06": {"on_each_member's_sign": {"agree": 3, "disagree": 0}, "on_each_pair's_order": {"agree": 2, "disagree": 0, "too_close_to_tell": 1}, "mean_difference": 0.127, "mean_absolute_difference_as_percent_of_the_mean_size": 12.1, "mean_absolute_difference_in_changes_between_members_as_percent_of_their_mean_size": 68.7}, "TASK against HSE06": {"on_each_member's_sign": {"agree": 3, "disagree": 0}, "on_each_pair's_order": {"agree": 0, "disagree": 0, "too_close_to_tell": 3}, "mean_difference": -0.133, "mean_absolute_difference_as_percent_of_the_mean_size": 11.6, "mean_absolute_difference_in_changes_between_members_as_percent_of_their_mean_size": 106.2}, "r²SCAN against HSE06": {"on_each_member's_sign": {"agree": 3, "disagree": 0}, "on_each_pair's_order": {"agree": 2, "disagree": 0, "too_close_to_tell": 1}, "mean_difference": -0.38, "mean_absolute_difference_as_percent_of_the_mean_size": 32.9, "mean_absolute_difference_in_changes_between_members_as_percent_of_their_mean_size": 78.1}}}, {"quantity": "the formation energy of charge +2, in eV, with atoms exchanged with their elements and the Fermi level at the valence edge of InP", "methods_and_checks": ["Plane-wave PAW DFT, with waves that fade out about a cutoff of 510 eV and end at 561, the one k-point (¼, ¼, ¼) and 0.01 eV of Gaussian smearing. The meta-GGA r²SCAN and the screened hybrid HSE06 each relaxed all the atoms, at a fixed lattice. Each cell is a periodic stack of 200 to 350 atoms or so, and a charge's images are corrected for in a model of layered dielectrics. Each charge has the lowest form that a search found near that site with the charge kept at the defect. Where a level lies outside the stack's gap, one of its charges is only metastable, and may lie several eV over a form that gives its carrier to the bands. A layer's band edges are calculated apart, in the same functional on a k-mesh, and lined up by the potential at its inner atoms. They are the bulk material's, and lack a thin layer's confinement, though a monolayer's are those of the lone sheet. A crystal's have r²SCAN's shift from spin–orbit coupling, which nothing else has, and a glass's lie in the tails of its bands. Against 10 measured levels of dangling bonds at Si and SiC under SiO₂, HSE06 was 0.58 eV off on average (28% of the gap). That failed our check, as it did no better between like cases than predicting no change. On Si its +1/0 levels were on average 0.31 eV too low (28%), and its 0/−1 levels 0.13 eV too high (12%). On SiC those of a C adatom over a second-layer C, which may not be the measured centre, were 2.01 eV too high (62%). Against 46 measured levels of main-group defects in bulk crystals, placed in the middle of such stacks' channels, HSE06 gave a value for 43, and was 0.13 eV off on average (7% of the gap). That missed our marks, but beat predicting no change between like cases. Against 24 measured levels of transition metals placed likewise, HSE06 was 0.18 eV off on average (13% of the gap). That passed our check. Against 9 measured levels in insulators, which are less surely assigned, HSE06 gave a value for 7, and was 0.54 eV off on average (8% of the insulator's calculated gap), mostly too low. That missed our marks, but beat predicting no change between like cases. Against 36 measured valence offsets at insulators, HSE06 was 0.73 eV off on average (36% of their size), mostly too low. That missed our marks, but beat predicting no change between like cases. HSE06's isotropic hyperfine couplings were a median of 22% from 9 measured ones. That missed our marks, but beat predicting no change between like cases."], "members": [{"member": "6.5 Å into the InP from interface 1, the upper cation-terminated (001) face of InP under HfO₂ (at In53, which was bonded to four P)", "HSE06": 0.67, "HISS": 0.69, "r²SCAN": 1.18}, {"member": "3.6 Å into the InP from interface 1, the upper cation-terminated (001) face of InP under HfO₂ (at In67, which was bonded to four P)", "note": "In HSE06 these atoms have left their sites in the clean stack, by up to 2.5 Å: in charge +2 and +1, P75. The energies and levels of such a charge include that rearrangement. In charge +1 the atoms ended in different forms in HSE06 and r²SCAN, so part of their difference is one of structure.", "HSE06": 0.28, "HISS": 0.42, "r²SCAN": 0.79}, {"member": "0.6 Å into the InP from interface 1, the upper cation-terminated (001) face of InP under HfO₂ (at In85, which was bonded to two O and two P)", "note": "In HSE06 these atoms have left their sites in the clean stack, by up to 2.0 Å: in charge +2 and +1, O90 and O173. The energies and levels of such a charge include that rearrangement. In HSE06's charge +2 and +1 the stack has rebonded well beyond the defect, and an atom over 5 Å away has moved by over 1 Å. Its energy and levels include that rearrangement. A cell of twice the area moves HSE06's energy of charge +2 by +0.17 eV and +1 by +0.23 eV, so the values aren't converged to better than that.", "HSE06": -1.82, "HISS": -2.12, "r²SCAN": -0.74}], "agreement": {"margin": 0.05, "all methods": {"on_each_member's_sign": {"agree": 3, "disagree": 0}, "on_each_pair's_order": {"agree": 3, "disagree": 0}}, "HISS against HSE06": {"on_each_member's_sign": {"agree": 3, "disagree": 0}, "on_each_pair's_order": {"agree": 3, "disagree": 0}, "mean_difference": -0.0467, "mean_absolute_difference_as_percent_of_the_mean_size": 16.6, "mean_absolute_difference_in_changes_between_members_as_percent_of_their_mean_size": 17.7}, "r²SCAN against HSE06": {"on_each_member's_sign": {"agree": 3, "disagree": 0}, "on_each_pair's_order": {"agree": 3, "disagree": 0}, "mean_difference": 0.7, "mean_absolute_difference_as_percent_of_the_mean_size": 75.8, "mean_absolute_difference_in_changes_between_members_as_percent_of_their_mean_size": 22.9}}}, {"quantity": "the formation energy of charge +1, in eV, with atoms exchanged with their elements and the Fermi level at the valence edge of InP", "methods_and_checks": ["Plane-wave PAW DFT, with waves that fade out about a cutoff of 510 eV and end at 561, the one k-point (¼, ¼, ¼) and 0.01 eV of Gaussian smearing. The meta-GGA r²SCAN and the screened hybrid HSE06 each relaxed all the atoms, at a fixed lattice. Each cell is a periodic stack of 200 to 350 atoms or so, and a charge's images are corrected for in a model of layered dielectrics. Each charge has the lowest form that a search found near that site with the charge kept at the defect. Where a level lies outside the stack's gap, one of its charges is only metastable, and may lie several eV over a form that gives its carrier to the bands. A layer's band edges are calculated apart, in the same functional on a k-mesh, and lined up by the potential at its inner atoms. They are the bulk material's, and lack a thin layer's confinement, though a monolayer's are those of the lone sheet. A crystal's have r²SCAN's shift from spin–orbit coupling, which nothing else has, and a glass's lie in the tails of its bands. Against 10 measured levels of dangling bonds at Si and SiC under SiO₂, HSE06 was 0.58 eV off on average (28% of the gap). That failed our check, as it did no better between like cases than predicting no change. On Si its +1/0 levels were on average 0.31 eV too low (28%), and its 0/−1 levels 0.13 eV too high (12%). On SiC those of a C adatom over a second-layer C, which may not be the measured centre, were 2.01 eV too high (62%). Against 46 measured levels of main-group defects in bulk crystals, placed in the middle of such stacks' channels, HSE06 gave a value for 43, and was 0.13 eV off on average (7% of the gap). That missed our marks, but beat predicting no change between like cases. Against 24 measured levels of transition metals placed likewise, HSE06 was 0.18 eV off on average (13% of the gap). That passed our check. Against 9 measured levels in insulators, which are less surely assigned, HSE06 gave a value for 7, and was 0.54 eV off on average (8% of the insulator's calculated gap), mostly too low. That missed our marks, but beat predicting no change between like cases. Against 36 measured valence offsets at insulators, HSE06 was 0.73 eV off on average (36% of their size), mostly too low. That missed our marks, but beat predicting no change between like cases. HSE06's isotropic hyperfine couplings were a median of 22% from 9 measured ones. That missed our marks, but beat predicting no change between like cases."], "members": [{"member": "6.5 Å into the InP from interface 1, the upper cation-terminated (001) face of InP under HfO₂ (at In53, which was bonded to four P)", "HSE06": 1.56, "HISS": 1.77, "r²SCAN": 1.8}, {"member": "3.6 Å into the InP from interface 1, the upper cation-terminated (001) face of InP under HfO₂ (at In67, which was bonded to four P)", "note": "In HSE06 these atoms have left their sites in the clean stack, by up to 2.5 Å: in charge +2 and +1, P75. The energies and levels of such a charge include that rearrangement. In charge +1 the atoms ended in different forms in HSE06 and r²SCAN, so part of their difference is one of structure.", "HSE06": 1.49, "HISS": 1.8, "r²SCAN": 2.03}, {"member": "0.6 Å into the InP from interface 1, the upper cation-terminated (001) face of InP under HfO₂ (at In85, which was bonded to two O and two P)", "note": "In HSE06 these atoms have left their sites in the clean stack, by up to 2.0 Å: in charge +2 and +1, O90 and O173. The energies and levels of such a charge include that rearrangement. In HSE06's charge +2 and +1 the stack has rebonded well beyond the defect, and an atom over 5 Å away has moved by over 1 Å. Its energy and levels include that rearrangement. A cell of twice the area moves HSE06's energy of charge +2 by +0.17 eV and +1 by +0.23 eV, so the values aren't converged to better than that.", "HSE06": -0.38, "HISS": -0.39, "r²SCAN": 0.35}], "agreement": {"margin": 0.05, "all methods": {"on_each_member's_sign": {"agree": 2, "disagree": 1}, "on_each_pair's_order": {"agree": 2, "disagree": 1}}, "HISS against HSE06": {"on_each_member's_sign": {"agree": 3, "disagree": 0}, "on_each_pair's_order": {"agree": 2, "disagree": 0, "too_close_to_tell": 1}, "mean_difference": 0.17, "mean_absolute_difference_as_percent_of_the_mean_size": 15.5, "mean_absolute_difference_in_changes_between_members_as_percent_of_their_mean_size": 16.5}, "r²SCAN against HSE06": {"on_each_member's_sign": {"agree": 2, "disagree": 1}, "on_each_pair's_order": {"agree": 2, "disagree": 1}, "mean_difference": 0.503, "mean_absolute_difference_as_percent_of_the_mean_size": 44.0, "mean_absolute_difference_in_changes_between_members_as_percent_of_their_mean_size": 25.3}}}, {"quantity": "the formation energy of charge 0, in eV, with atoms exchanged with their elements", "methods_and_checks": ["Plane-wave PAW DFT, with waves that fade out about a cutoff of 510 eV and end at 561, the one k-point (¼, ¼, ¼) and 0.01 eV of Gaussian smearing. The meta-GGA r²SCAN and the screened hybrid HSE06 each relaxed all the atoms, at a fixed lattice. Each cell is a periodic stack of 200 to 350 atoms or so, and a charge's images are corrected for in a model of layered dielectrics. Each charge has the lowest form that a search found near that site with the charge kept at the defect. Where a level lies outside the stack's gap, one of its charges is only metastable, and may lie several eV over a form that gives its carrier to the bands. A layer's band edges are calculated apart, in the same functional on a k-mesh, and lined up by the potential at its inner atoms. They are the bulk material's, and lack a thin layer's confinement, though a monolayer's are those of the lone sheet. A crystal's have r²SCAN's shift from spin–orbit coupling, which nothing else has, and a glass's lie in the tails of its bands. Against 10 measured levels of dangling bonds at Si and SiC under SiO₂, HSE06 was 0.58 eV off on average (28% of the gap). That failed our check, as it did no better between like cases than predicting no change. On Si its +1/0 levels were on average 0.31 eV too low (28%), and its 0/−1 levels 0.13 eV too high (12%). On SiC those of a C adatom over a second-layer C, which may not be the measured centre, were 2.01 eV too high (62%). Against 46 measured levels of main-group defects in bulk crystals, placed in the middle of such stacks' channels, HSE06 gave a value for 43, and was 0.13 eV off on average (7% of the gap). That missed our marks, but beat predicting no change between like cases. Against 24 measured levels of transition metals placed likewise, HSE06 was 0.18 eV off on average (13% of the gap). That passed our check. Against 9 measured levels in insulators, which are less surely assigned, HSE06 gave a value for 7, and was 0.54 eV off on average (8% of the insulator's calculated gap), mostly too low. That missed our marks, but beat predicting no change between like cases. Against 36 measured valence offsets at insulators, HSE06 was 0.73 eV off on average (36% of their size), mostly too low. That missed our marks, but beat predicting no change between like cases. HSE06's isotropic hyperfine couplings were a median of 22% from 9 measured ones. That missed our marks, but beat predicting no change between like cases."], "members": [{"member": "6.5 Å into the InP from interface 1, the upper cation-terminated (001) face of InP under HfO₂ (at In53, which was bonded to four P)", "HSE06": 2.61, "HISS": 3.01, "r²SCAN": 2.61}, {"member": "3.6 Å into the InP from interface 1, the upper cation-terminated (001) face of InP under HfO₂ (at In67, which was bonded to four P)", "note": "In HSE06 these atoms have left their sites in the clean stack, by up to 2.5 Å: in charge +2 and +1, P75. The energies and levels of such a charge include that rearrangement. In charge +1 the atoms ended in different forms in HSE06 and r²SCAN, so part of their difference is one of structure.", "HSE06": 2.55, "HISS": 2.84, "r²SCAN": 2.64}, {"member": "0.6 Å into the InP from interface 1, the upper cation-terminated (001) face of InP under HfO₂ (at In85, which was bonded to two O and two P)", "note": "In HSE06 these atoms have left their sites in the clean stack, by up to 2.0 Å: in charge +2 and +1, O90 and O173. The energies and levels of such a charge include that rearrangement. In HSE06's charge +2 and +1 the stack has rebonded well beyond the defect, and an atom over 5 Å away has moved by over 1 Å. Its energy and levels include that rearrangement. A cell of twice the area moves HSE06's energy of charge +2 by +0.17 eV and +1 by +0.23 eV, so the values aren't converged to better than that.", "HSE06": 0.99, "HISS": 1.17, "r²SCAN": 1.24}], "agreement": {"margin": 0.05, "all methods": {"on_each_member's_sign": {"agree": 3, "disagree": 0}, "on_each_pair's_order": {"agree": 2, "disagree": 0, "too_close_to_tell": 1}}, "HISS against HSE06": {"on_each_member's_sign": {"agree": 3, "disagree": 0}, "on_each_pair's_order": {"agree": 3, "disagree": 0}, "mean_difference": 0.29, "mean_absolute_difference_as_percent_of_the_mean_size": 14.1, "mean_absolute_difference_in_changes_between_members_as_percent_of_their_mean_size": 13.6}, "r²SCAN against HSE06": {"on_each_member's_sign": {"agree": 3, "disagree": 0}, "on_each_pair's_order": {"agree": 2, "disagree": 0, "too_close_to_tell": 1}, "mean_difference": 0.113, "mean_absolute_difference_as_percent_of_the_mean_size": 5.5, "mean_absolute_difference_in_changes_between_members_as_percent_of_their_mean_size": 15.4}}}, {"quantity": "the level +2/0, in eV over the valence edge of InP", "methods_and_checks": ["Plane-wave PAW DFT, with waves that fade out about a cutoff of 510 eV and end at 561, the one k-point (¼, ¼, ¼) and 0.01 eV of Gaussian smearing. The meta-GGA r²SCAN and the screened hybrid HSE06 each relaxed all the atoms, at a fixed lattice. Each cell is a periodic stack of 200 to 350 atoms or so, and a charge's images are corrected for in a model of layered dielectrics. Each charge has the lowest form that a search found near that site with the charge kept at the defect. Where a level lies outside the stack's gap, one of its charges is only metastable, and may lie several eV over a form that gives its carrier to the bands. A layer's band edges are calculated apart, in the same functional on a k-mesh, and lined up by the potential at its inner atoms. They are the bulk material's, and lack a thin layer's confinement, though a monolayer's are those of the lone sheet. A crystal's have r²SCAN's shift from spin–orbit coupling, which nothing else has, and a glass's lie in the tails of its bands. Against 10 measured levels of dangling bonds at Si and SiC under SiO₂, HSE06 was 0.58 eV off on average (28% of the gap). That failed our check, as it did no better between like cases than predicting no change. On Si its +1/0 levels were on average 0.31 eV too low (28%), and its 0/−1 levels 0.13 eV too high (12%). On SiC those of a C adatom over a second-layer C, which may not be the measured centre, were 2.01 eV too high (62%). Against 46 measured levels of main-group defects in bulk crystals, placed in the middle of such stacks' channels, HSE06 gave a value for 43, and was 0.13 eV off on average (7% of the gap). That missed our marks, but beat predicting no change between like cases. Against 24 measured levels of transition metals placed likewise, HSE06 was 0.18 eV off on average (13% of the gap). That passed our check. Against 9 measured levels in insulators, which are less surely assigned, HSE06 gave a value for 7, and was 0.54 eV off on average (8% of the insulator's calculated gap), mostly too low. That missed our marks, but beat predicting no change between like cases. Against 36 measured valence offsets at insulators, HSE06 was 0.73 eV off on average (36% of their size), mostly too low. That missed our marks, but beat predicting no change between like cases. HSE06's isotropic hyperfine couplings were a median of 22% from 9 measured ones. That missed our marks, but beat predicting no change between like cases."], "members": [{"member": "3.6 Å into the InP from interface 1, the upper cation-terminated (001) face of InP under HfO₂ (at In67, which was bonded to four P)", "note": "In HSE06 these atoms have left their sites in the clean stack, by up to 2.5 Å: in charge +2 and +1, P75. The energies and levels of such a charge include that rearrangement. In charge +1 the atoms ended in different forms in HSE06 and r²SCAN, so part of their difference is one of structure.", "HSE06": 1.14, "HISS": 1.21, "TASK": 1.14, "r²SCAN": 0.93}, {"member": "0.6 Å into the InP from interface 1, the upper cation-terminated (001) face of InP under HfO₂ (at In85, which was bonded to two O and two P)", "note": "In HSE06 these atoms have left their sites in the clean stack, by up to 2.0 Å: in charge +2 and +1, O90 and O173. The energies and levels of such a charge include that rearrangement. In HSE06's charge +2 and +1 the stack has rebonded well beyond the defect, and an atom over 5 Å away has moved by over 1 Å. Its energy and levels include that rearrangement. A cell of twice the area moves HSE06's energy of charge +2 by +0.17 eV and +1 by +0.23 eV, so the values aren't converged to better than that.", "HSE06": 1.4, "HISS": 1.65, "TASK": 1.21, "r²SCAN": 0.99}], "agreement": {"margin": 0.05, "HISS against HSE06": {"on_each_member's_sign": {"agree": 2, "disagree": 0}, "on_each_pair's_order": {"agree": 1, "disagree": 0}, "mean_difference": 0.16, "mean_absolute_difference_as_percent_of_the_mean_size": 12.6, "mean_absolute_difference_in_changes_between_members_as_percent_of_their_mean_size": 69.2}, "TASK against HSE06": {"on_each_member's_sign": {"agree": 2, "disagree": 0}, "on_each_pair's_order": {"agree": 1, "disagree": 0}, "mean_difference": -0.095, "mean_absolute_difference_as_percent_of_the_mean_size": 7.5, "mean_absolute_difference_in_changes_between_members_as_percent_of_their_mean_size": 73.1}, "r²SCAN against HSE06": {"on_each_member's_sign": {"agree": 2, "disagree": 0}, "on_each_pair's_order": {"agree": 1, "disagree": 0}, "mean_difference": -0.31, "mean_absolute_difference_as_percent_of_the_mean_size": 24.4, "mean_absolute_difference_in_changes_between_members_as_percent_of_their_mean_size": 76.9}}}]}